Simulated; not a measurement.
{"formula": "Zn5Te4S", "space_group": "Imm2", "property": "self-trapping of a carrier as a small polaron", "of": {"carrier": "electron"}, "method": {"name": "r²SCAN+rVV10 supercell at one k-point, searched from several distortions in PBEsol, with the carrier's self-interaction avoided by taking its energy from an orbital of the distorted, neutral cell and its forces from a run with a twentieth of it, and corrected for the cell's size", "program": "VASP 6.6.1, with our DFT code for the permittivities, and pydefect 0.10.1 for the correction", "known_error": "In 34 cases in oxides and halides, of which only three were free holes, it agreed with measurement on whether a carrier traps itself."}, "notes": ["A starting distortion around a single atom was calculated for Zn, and for no other element.", "Only a few of the crystal's bonds and sites were distorted, so a trap elsewhere isn't ruled out.", "The values leave out spin–orbit coupling.", "The remaining notes are on the crystal's structure and ground state.", "The gap in r²SCAN+rVV10 is typically 20 to 30% too narrow, by our tests.", "With spin–orbit coupling a gap in r²SCAN+rVV10 is usually too narrow, so it needn't be nearer the real one than the gap without."], "structure": {"cell": {"a": 4.204, "b": 21.059, "c": 5.909}, "sites": [["Zn", "2a", 0, 0, 0], ["Zn", "4d", 0, 0.2007, 0.0522], ["Zn", "4d", 0, 0.4113, 0.0535], ["Te", "4d", 0, 0.0953, 0.2894], ["Te", "4d", 0, 0.3048, 0.2916], ["S", "2b", 0, 0.5, 0.2928]], "relaxed_in": "r²SCAN+rVV10", "starting_structure": "a calculated one, made by putting other elements into a structure from the Materials Project or the Crystallography Open Database and relaxing it with the learned potential PET-OMat"}, "values": {"trapping_energy_eV": 0.0}, "ground_state": {"method": "r²SCAN+rVV10", "program": "our DFT code", "energy_above_hull_meV_per_atom": 30, "magnetic_order": "none"}, "notes_on_the_results": {"notes": ["The supercell has 50 atoms, and its images lie 10.3 Å apart. In that cell, at one mean-value k-point, away from Γ, VASP relaxed four starting distortions with PBEsol, in which none bound the electron, and then the likeliest of them with r²SCAN+rVV10. In r²SCAN+rVV10, at that k-point, the undistorted cell's lowest empty orbital is 59% on Zn, 23% on Te and 18% on S, counting only what lies within spheres about the atoms, which would miss much of it if it is s-like.", "No self-trapped electron was found. Held on a single Zn (one with 2 S and 2 Te neighbours), it costs 0.58 eV more than a free electron at the conduction-band bottom, and is on the verge of spreading out. So the trapping energy is given as 0. A large polaron, wider than the cell, isn't ruled out."]}, "run_times": {"this_property": ["Our DFT code, r²SCAN single point, 2 runs (10 atoms): 11 s (40 k-points) and 23 s (200 k-points) on 4 vCPUs (AMD EPYC).", "Our DFT code, r²SCAN single point with band energies, 2 runs (10 atoms, 40 k-points): 10 s (bands at 8 k-points) and 23 s (bands at 60 k-points) on 4 vCPUs (AMD EPYC).", "Our DFT code, r²SCAN DFPT Γ-point phonons, permittivity and Born charges with their ground state (10 atoms, 64 k-points, 432-point k-mesh for the density and further k-points of its own for the field's response): 7.2 min on 4 vCPUs (Intel Xeon Platinum 8488C).", "pydefect, finite-size charge corrections: 3 s on 4 vCPUs (AMD EPYC)."]}}